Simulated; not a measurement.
{"step": "cyclo[CH2CH2CH2CHCH]* → cyclo[CH2CH2CHCHCH]* + H*", "face": "NiSi(010)", "about": "Part of a network of reactions for the thermal atomic layer deposition of NiSi on itself. The slab was cut from the crystal at rev-vdW-DF2's lattice (a = 5.156, b = 3.364, c = 5.600 Å), and is 6.7 Å thick, with its lowest 40% of atoms held and Ni and Si outermost. In rev-vdW-DF2 its surface energy is 16% above that of the lowest face that was tried, (111), at chemical potentials midway between those of the film's equilibria with its two neighbouring solids. In rev-vdW-DF2's tests of this slab with Cl, CO and an adatom, a finer k-mesh than the energies' moved an energy of adsorption by up to 0.01 eV (0.9%), a wider cell (where the site was the same) by 0.05 eV (3.9%), and more held layers by 0.03 eV (2.3%), where the percentages are of those energies' mean size. Large adsorbates in the wide cell also shift the top atoms sideways, by up to 0.5 Å, which those tests don't cover. ", "method": "Plane-wave PAW DFT in our DFT code. rev-vdW-DF2 made the structures and vibrations, from starts that learned potentials proposed, and r²SCAN+rVV10, optB88-vdW and RPBE are single points on those structures. optB88-vdW is close kin to rev-vdW-DF2, so their agreement shows little, and RPBE has no dispersion, so it binds large fragments too weakly. A star marks what is adsorbed. Each fragment is alone in its cell on a clean face, where a film that grows is crowded and rough. Energies are electronic, with no zero-point energy unless they say so. The slab is Ni40Si40, with its lowest 32 atoms held, in a cell of 1.16 nm² by 25 Å, with a dipole correction. Its k-mesh is 2×2 shifted for structures and 3×3 shifted for energies, which are extrapolated from a Gaussian smearing of 0.2 eV. Each energy had a search for lower electronic states. rev-vdW-DF2's also tested for a magnet, and the other methods have spin only where it found one. Wavenumbers are with the slab held still, so by the reduced mass the stretch of a bond to one of its atoms is too low, by up to about half where that atom is much the lighter. Reactants and products are each at their lowest found, and apart, from runs that aren't among those timed here. Free molecules and solids were relaxed in rev-vdW-DF2 too, in cells and meshes of their own, and each method has one cutoff for them and the slab. Atoms count as bonded within 1.22 times the sum of their covalent radii plus 0.1 Å, and hollows of different stacking aren't told apart.", "search": "The learned potential PET-MAD began 18 scans and 40 guesses with the bonds half made, and refined the lowest, which it also tried at 24 other places. Another learned potential climbed from 32 copies of the lowest tops. DFT tried 3 of the lowest paths, and a lower one may exist. Moves between sites and conformers are taken to be faster than the step. One calculator jumped between all these structures, which is the likely cause of any warning on its trajectory's energy.", "known_errors": ["Against 15 barriers of small molecules on Ru, Rh, Ir and NiAl, derived from measurements (three are those of functionals that match molecular beams, one of them RPBE), the mean absolute error was 0.41 eV (46% of the mean size) in rev-vdW-DF2, 0.50 (55%) in r²SCAN+rVV10, 0.35 (39%) in optB88-vdW and 0.16 (18%) in RPBE. On average rev-vdW-DF2 put the 7 from the gas 0.56 eV (77%) too low, the 5 splittings on the surface 0.29 eV (31%) too low and the 3 recombinations 0.28 eV (22%) too high. In rev-vdW-DF2, 29 differences between them of over 0.2 eV (0.87 on average) were 58% off, and 86% had the right sign. So rev-vdW-DF2 missed our pass mark (0.2 eV and 25%, with differences under 50% off and 85% right in sign). RPBE met it. Trends between faces are barely tested. No measured case had a halogen, a precursor or a large ligand, or was on Mo or a silicide.", "A random 162 steps were searched again on PET-MAD alone, about three times as hard and from another seed. In rev-vdW-DF2 its top was over 0.1 eV lower (about 14% of a typical barrier) in 24, and that much higher in 11. Only 10 of the lower ones were converged saddles that lead to the products, and those were at most 0.5 eV lower.", "As a test of the program alone, VASP made r²SCAN+rVV10 single points on the same structures for 1099 steps of smaller fragments without spin. Its barriers differed from our DFT code's by a mean 0.004 eV (0.6% of their mean size), and by at most 0.03."], "outcome": "The top is a saddle that was converged on DFT's forces, with a negative curvature along its mode. DFT relaxations from its two sides gave the structures before and after it. Those could stop at 0.05 eV/Å, so either may be a shelf and no true minimum.", "top_above_the_reactants_eV": {"rev-vdW-DF2": 1.16, "r²SCAN+rVV10": 1.21, "optB88-vdW": 1.22, "RPBE": 1.31, "range": "0.15 eV, 12% of their mean size (0.06 eV without RPBE)"}, "top_above_the_free_molecule_eV": {"rev-vdW-DF2": -0.78, "r²SCAN+rVV10": -1.1, "optB88-vdW": -0.71, "RPBE": 0.49, "range": "1.59 eV, 206% of their mean size (0.39 eV without RPBE)", "signs": "differ, but only by RPBE's"}, "reaction_energy_eV": {"rev-vdW-DF2": 0.3, "r²SCAN+rVV10": 0.19, "optB88-vdW": 0.3, "RPBE": 0.4, "range": "0.21 eV, 71% of their mean size (0.11 eV without RPBE)", "signs": "agree"}, "rates": {"about": "By transition-state theory, at kT/h over the highest in free energy of the top and the two sides, with no tunnelling, diffusion or count of equivalent paths. Where two fragments meet, a constant is per site, and is to be multiplied by both coverages. The adsorbate's atoms vibrate harmonically on a rigid slab, with imaginary modes and those under 50 cm⁻¹ raised to that, which understates the entropy of what is loosely bound.", "°C": [200, 300, 400], "forward": {"rev-vdW-DF2_zero_point_change_to_the_top_eV": -0.15, "rev-vdW-DF2_prefactor_over_the_top_at_300_°C_per_s": "6.7e+11", "log10_rate_constant_per_s": {"rev-vdW-DF2": [1.0, 2.9, 4.2], "r²SCAN+rVV10": [0.5, 2.5, 3.9], "optB88-vdW": [0.3, 2.3, 3.8], "RPBE": [-0.6, 1.6, 3.1], "range": [1.6, 1.3, 1.1], "range_without_RPBE": [0.7, 0.6, 0.4]}}, "backward": {"rev-vdW-DF2_zero_point_change_to_the_top_eV": -0.03, "rev-vdW-DF2_prefactor_over_the_top_at_300_°C_per_s": "4.7e+12", "log10_rate_constant_per_s": {"rev-vdW-DF2": [3.7, 5.3, 6.4], "r²SCAN+rVV10": [2.1, 3.9, 5.3], "optB88-vdW": [3.2, 4.8, 6.0], "RPBE": [3.3, 4.9, 6.1], "range": [1.6, 1.4, 1.1], "range_without_RPBE": [1.6, 1.4, 1.1]}}, "from_the_gas": {"about": "Of an ideal gas that is trapped at every collision, and then either leaves or takes this step, on 15 sites a nm².", "collisions_per_site_and_s_at_10_Pa": [9800.0, 8900.0, 8200.0], "log10_chance_per_collision": {"rev-vdW-DF2": [0.0, 0.0, -0.2], "r²SCAN+rVV10": [0.0, 0.0, 0.0], "optB88-vdW": [0.0, -0.1, -0.5], "RPBE": [-10.6, -9.8, -9.2], "range": [10.6, 9.8, 9.2], "range_without_RPBE": [0.0, 0.1, 0.5]}}}, "in_rev-vdW-DF2": {"apart": {"cyclo[CH2CH2CH2CHCH]*": "C to 1 Si (×2)", "cyclo[CH2CH2CHCHCH]*": "C to 1 Si (×3)", "H*": "H to 1 Si"}, "along_the_path": {"before": {"eV_against_the_top_on_the_structures_mesh": -1.17, "parting_C11–H12_Å": 1.12, "bonded": "C to 1 Si (×2)"}, "top": {"eV_against_the_top_on_the_structures_mesh": 0.0, "parting_C11–H12_Å": 2.45, "bonded": "C to 1 Si (×2); C to 1 Ni; H to 2 Ni and 1 Si"}, "after": {"eV_against_the_top_on_the_structures_mesh": -0.01, "parting_C11–H12_Å": 2.58, "bonded": "C to 1 Si (×2); C to 1 Ni; H to 2 Ni and 1 Si"}}, "at_the_top": {"bonds_to_the_slab_Å": {"C1–Si(s)": [1.92], "C3–Si(s)": [1.93], "C11–Ni(s)": [2.06], "H12–Ni(s)": [1.67, 1.71], "H12–Si(s)": [1.81]}, "own_bonds_Å": {"C1–C3": 1.55, "C3–C5": 1.54, "C5–C8": 1.55, "C1–C11": 1.53, "C8–C11": 1.54}, "bader_charge_e": -1.73, "bader_charges_e": {"C1": -0.64, "C3": -0.61, "C5": 0.03, "C8": 0.03, "C11": -0.16}, "work_function_eV": {"clean": 5.01, "with_it": 4.59}, "d_band_centre_of_the_bonded_atoms_when_clean_eV": -1.77, "largest_move_of_a_slab_atom_Å": 0.65, "wavenumbers_cm-1": "104 145 161 241 265 359 460 632 647 674 734 785 870 878 896 924 961 984 1017 1036 1044 1069 1080 1130 1155 1167 1188 1207 1263 1276 1423 1443 2817 2900 2935 2943 2949 2958 2973", "structure_Å": "C1 0.00 0.00 1.66; H2 -0.58 0.35 2.55; C3 0.17 -1.54 1.73; H4 -0.77 -2.10 1.80; C5 1.12 -1.75 2.92; H6 0.54 -1.82 3.85; H7 1.71 -2.67 2.83; C8 2.01 -0.47 2.93; H9 3.08 -0.70 2.84; H10 1.89 0.07 3.89; C11 1.47 0.40 1.79; H12 3.65 1.03 0.85; H13 1.61 1.48 1.96; Si(s) -0.92 0.66 0.11; Si(s) 1.14 -1.80 0.08; Ni(s) 2.61 -0.06 0.13; Si(s) 5.30 0.97 0.11; Ni(s) 3.37 2.41 -0.13"}}, "notes": ["No barrier was sought between the gas and its adsorbed state."], "doubts": ["Some of these results are doubtful; see the notes after them."], "notes_on_the_results": {"doubts": ["On a rigid slab the saddle has no imaginary mode, so its lowest one is left out of the rates."]}, "run_times": ["a search for a fragment's poses with the learned potential PET-MAD (93 atoms): 556 s on 16 vCPUs (AMD EPYC).", "a search for a step's saddles with the learned potential PET-MAD (93 atoms): 940 s on 16 vCPUs (AMD EPYC).", "rev-vdW-DF2 search for a saddle and its ends in our DFT code, with the learned potential PET-MAD choosing the steps (93 atoms): 1,179 s on 16 vCPUs (Intel Xeon).", "rev-vdW-DF2 relaxation of a slab in our DFT code (80 atoms): 40 s on 16 vCPUs (Intel Xeon).", "rev-vdW-DF2 single point on a slab in our DFT code, with a search for lower electronic states, 3 runs (80 to 93 atoms): 38 to 572 s each on 16 vCPUs (Intel Xeon).", "r²SCAN+rVV10 single point on a slab in our DFT code, with a search for lower electronic states, 2 runs (80 to 93 atoms): 337 to 477 s each on 16 vCPUs (Intel Xeon).", "optB88-vdW single point on a slab in our DFT code, with a search for lower electronic states, 2 runs (80 to 93 atoms): 35 to 118 s each on 16 vCPUs (AMD EPYC, Intel Xeon).", "RPBE single point on a slab in our DFT code, with a search for lower electronic states, 2 runs (80 to 93 atoms): 28 to 76 s each on 16 vCPUs (AMD EPYC, Intel Xeon).", "searches for saddles and their ends with a learned potential, and not DFT (93 atoms): 17 s on one shared H100.", "rev-vdW-DF2 force constants of an adsorbate by finite differences in our DFT code, 3 runs (93 atoms): 368 to 656 s each on 16 vCPUs (AMD EPYC, Intel Xeon)."]}